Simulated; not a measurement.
{"formula": "PbBrF", "space_group": "P4/nmm", "property": "a first look at the mean thermal expansion and, from orthorhombic up, each axis's", "method": {"name": "quasi-harmonic phonons in a learned potential, starting from the crystal as relaxed in r²SCAN", "program": "the learned potential PET-MAD", "settings": {"potential": "PET-MAD"}, "run_in": "PET-MAD", "by_quantity": ["Grüneisen parameter: PET-MAD, quasi-harmonic to first order, on a structure that the potential relaxed and DFT didn't, at 300 K", "heat capacity: PET-MAD, quasi-harmonic to first order, at constant pressure, on a structure that the potential relaxed and DFT didn't, at 300 K", "linear thermal expansion: PET-MAD, quasi-harmonic to first order, on a structure that the potential relaxed and DFT didn't, at 300 K; a mean over directions"], "in_general": "The potential, not DFT, relaxes the crystal, whose phonons are calculated with it pulled and pushed. Grüneisen's relation gives the expansion, at the volume of 0 K. A potential's phonons can change erratically with strain. Which axis expands most is often wrong. The potential gives the forces and stresses. Our own scripts relax the crystal and take its compliance and force constants by finite differences, phonopy interpolates those, and the scripts sum over the modes.", "caveats": ["This first-order formula was chosen here over the full quasi-harmonic one because it matched measured expansions better, and this crystal may have been among those compared."]}, "caution": "Some of these results are doubtful; see the notes after them.", "values": {"mean_linear_thermal_expansion_at_300_K_by_a_learned_potential_in_10⁻⁶/K": 32.5, "mean_linear_thermal_expansion_from_300_to_1000_K_by_a_learned_potential_in_10⁻⁶/K": null, "mean_Grüneisen_parameter_at_300_K_by_a_learned_potential": 1.84, "thermal_pressure_coefficient_at_300_K_by_a_learned_potential_in_MPa/K": 3.26, "Reuss_bulk_modulus_at_300_K_by_a_learned_potential_in_GPa": null, "heat_capacity_at_constant_pressure_at_300_K_by_a_learned_potential_in_J/(K·mol_of_atoms)": 25.4, "thermal_expansion_along_a_at_300_K_by_a_learned_potential_in_10⁻⁶/K": 35.2, "thermal_expansion_along_b_at_300_K_by_a_learned_potential_in_10⁻⁶/K": 35.2, "thermal_expansion_along_c_at_300_K_by_a_learned_potential_in_10⁻⁶/K": 27.1}, "structure": {"origin_choice": 2, "cell": {"a": 4.177, "c": 7.746}, "sites": [["Pb", "2c", 0.25, 0.25, 0.1886], ["Br", "2c", 0.25, 0.25, 0.6535], ["F", "2a", 0.75, 0.25, 0]], "relaxed_in": "r²SCAN", "starting_structure": "a measured one from the Crystallography Open Database"}, "notes_on_the_results": {"notes": ["Thermal expansion, quasi-harmonic to first order, in the learned potential PET-MAD, which learned r²SCAN. The potential itself relaxed the crystal, to 22.50 Å³ per atom, and every value here is for that structure, which DFT didn't relax. The phonons are on a dense mesh, with the crystal pulled and pushed a little. The axes are those of its cell in P4/nmm, with a = 4.20 and c = 7.67 Å. The values along them are very unsure: the length of our pulls alone can part two equivalent directions by 10 × 10⁻⁶/K, as it did when hcp Zr was treated as orthorhombic. It leaves out electrons, spins, defects, melting and other changes of phase, and any anharmonicity beyond the modes' shift with strain.", "At 300 K the mean linear coefficient is 32.5 × 10⁻⁶/K: 35.2 across c and 27.1 along c. The mean coefficient is 28.8 at 100 K, 31.8 at 200 K, 32.7 at 400 K and 32.8 at 500 K. By 700 K its length along an axis has changed by over 1.7%, beyond which this first-order theory isn't trusted. At face value, and if the crystal stays solid, it gives an average of 32.9 from 300 to 1000 K, which isn't counted as a result. The modes and the stiffness are kept as at 0 K, so a real crystal's coefficient usually rises further when hot.", "At 300 K the coefficient is the mean Grüneisen parameter, 1.84, times the heat capacity, 1.77 J/(K cm³), over three times the bulk modulus, 33.4 GPa by Reuss's bound, all at the volume that zero-point motion gives at 0 K. The first two multiply to the thermal pressure coefficient, by which the pressure rises at fixed volume: 3.26 MPa/K.", "The lowest third of the modes, at 50 cm⁻¹ on average and with 70% of their kinetic energy on Pb, have a Grüneisen parameter of 2.90, and add 17.6 × 10⁻⁶/K to the mean coefficient. For the middle third (95 cm⁻¹, 68% on Br) those are 1.76 and 10.5, and for the highest (207 cm⁻¹, 94% on F) 0.78 and 4.3.", "If the cell were held, the thermal pressure would grow by 4.71 across c and 3.08 along c, in MPa/K. The compliances that turn that into strain, at the volume of 0 K, are S₁₁ + S₁₂ = 18.6, S₁₃ = −17.1 and S₃₃ = 60.9 per TPa.", "Zero-point motion changes the static crystal's volume by +0.57%, and warming to 300 K by a further +2.48%. The bulk modulus, 35.7 GPa in the static crystal, changes far more steeply with that than a crystal's usually does. So the 21.8 GPa that it comes to when warm isn't counted as a result, and the coefficients, which are divided by it, are less sure. The heat capacity at 300 K is 24.1 J/(K·mol of atoms) at constant volume, and 25.4 at constant pressure."], "on_the_method": {"caveats": ["The phonons are on a dense mesh, with the crystal pulled and pushed a little. The axes are those of its cell in P4/nmm, with a = 4.20 and c = 7.67 Å. The values along them are very unsure: the length of our pulls alone can part two equivalent directions by 10 × 10⁻⁶/K, as it did when hcp Zr was treated as orthorhombic. It leaves out electrons, spins, defects, melting and other changes of phase, and any anharmonicity beyond the modes' shift with strain."]}}, "run_times": {"this_calculation": ["The learned potential PET-MAD, relaxation (6 atoms): 17 s on 4 vCPUs (AMD EPYC).", "The learned potential PET-MAD, relaxation, and quasi-harmonic phonons in supercells (6-atom unit cell): 99 s on 4 vCPUs (AMD EPYC).", "Together these used 7.7 vCPU-minutes."]}}